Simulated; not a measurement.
{"formula": "Sc3Zn4Al2", "space_group": "C2/m", "property": "electric field gradients and quadrupole couplings", "method": {"name": "r²SCAN", "program": "dft", "known_error": "In our tests on 74 crystals, none a known magnet or with a U, 83 quadrupole couplings lay typically 10% from the measured ones, but small ones can be far off, and in four salts with nearly degenerate d orbitals Fe's Mössbauer splittings were mostly 1.6 to 3 times too large."}, "notes": ["The gradients are for atoms at rest. Vzz is the tensor's principal value of largest size. A coupling is the size of eQVzz/h, for the isotope's tabulated quadrupole moment Q (Stone, IAEA, INDC(NDS)-0833, 2021). A site's number counts its element's sites in the structure's order.", "The gradients are those of the magnetic state, whose order, uneven filling of the orbitals or slight distortion can give a site a gradient or an asymmetry that the structure's symmetry forbids. Where it makes a site's atoms differ, the largest is given. An NQR line leaves out the hyperfine field of that order, which would split it."], "caution": "Some of these results are doubtful; see the notes after them.", "values": {"sites": {"Sc1": {"Vzz_1e21_V_per_m2": -2.78, "asymmetry": 0.62, "isotope": "45Sc", "quadrupole_coupling_size_MHz": 14.8, "highest_NQR_line_MHz": 3.04}, "Sc2": {"Vzz_1e21_V_per_m2": -2.74, "asymmetry": 0.28, "isotope": "45Sc", "quadrupole_coupling_size_MHz": 14.6, "highest_NQR_line_MHz": 3.09}, "Zn1": {"Vzz_1e21_V_per_m2": 5.87, "asymmetry": 0.12, "isotope": "67Zn", "quadrupole_coupling_size_MHz": 17.3, "highest_NQR_line_MHz": 5.18}, "Zn2": {"Vzz_1e21_V_per_m2": 6.03, "asymmetry": 0.26, "isotope": "67Zn", "quadrupole_coupling_size_MHz": 17.8, "highest_NQR_line_MHz": 5.27}, "Al": {"Vzz_1e21_V_per_m2": 2.24, "asymmetry": 0.11, "Vzz_axis": "at 84° to its shortest bond (to Zn)", "isotope": "27Al", "quadrupole_coupling_size_MHz": 7.95, "highest_NQR_line_MHz": 2.38}}}, "structure": {"cell": {"a": 9.904, "b": 4.348, "c": 8.2, "beta": 116.53}, "sites": [["Sc", "2a", 0, 0, 0], ["Sc", "4i", 0.3348, 0, 0.3289], ["Zn", "4i", 0.0711, 0, 0.4069], ["Zn", "4i", 0.2909, 0, 0.9604], ["Al", "4i", 0.3877, 0, 0.7221]], "relaxed_in": "r²SCAN", "starting_structure": "a calculated one from the Alexandria database"}, "ground_state": {"method": "r²SCAN", "program": "dft", "energy_above_hull_meV_per_atom": 6, "magnetic_order": "ferromagnetic", "kind_of_order_is_decided_in_this_method": false}, "notes_on_the_results": {"notes": ["By Löwdin's projections, Al's p orbital along the axis of Vzz holds 1.04 electrons, and the two across it 1.11 each on average. These counts move charge from anions to cations, so they compare only between sites with like neighbours, and to about 0.03 electron. In our tests an imbalance of under 0.2 electron followed the gradient poorly.", "At Sc1, Sc2, Zn1 and Zn2, a coarser mesh of k-points may change the gradient by up to a quarter, or by 0.04 × 10²¹ V/m² where it is small.", "The remaining notes are on the crystal's structure and ground state.", "The magnetic order is undecided, since the lowest states are too close to rank with confidence. DFT often gives a metal weak moments that the real one lacks, so this one's may not be real."]}, "run_times": {"this_property": ["r²SCAN single point with electric field gradients, 2 runs (9 atoms, spin-polarised): 63 s (1,344 k-points) and 2.6 min (2,800 k-points) on 16 vCPUs (AMD EPYC).", "r²SCAN single point (9 atoms, 576 k-points, spin-polarised): 46 s on 16 vCPUs (AMD EPYC).", "Together these used 70 vCPU-minutes."]}}